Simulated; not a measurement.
{"formula": "Ni5Zn3", "space_group": "Cmmm", "property": "orbital make-up of the electronic states", "method": {"name": "r²SCAN, with Löwdin's projections of the states", "program": "our DFT code", "known_error": "In our tests on 61 crystals, our DFT code and VASP agreed within 0.05 eV on a centre and 1 point on a share nine times in ten, but another choice of orbitals often changes a share by 10 to 60% of itself, and typically moves a centre by 0.1 eV, or by 0.3 for an early metal's d and 0.7 for a metal's p."}, "notes": ["Our DFT code projects the states on free atoms' orbitals, made orthogonal by Löwdin's method, and our own script averages over energy, so counts and shares are approximate.", "A shell's centre is the mean energy of the middle 80% of its filled states, over all its element's atoms, and its marks are the means around their 10% and 90% points. Its count includes its share of the bonds, so a formally empty shell has one too.", "In our tests against measurement (in arXiv:1505.05245 and arXiv:2007.11150), r²SCAN put the d states of Zn and Cd 1.6 to 3.2 eV too high.", "Energies are from the Fermi level, and states are counted down to −12 eV, or −17 for Zn 3d. A shell may have gaps between its marks, so its centre is a mean and needn't be a level. Weight in a distant band can pull a mark far out, and the centre too.", "Densities of states are of both spins, and are converged to about 5%, except beside narrow peaks and in dips. Those at the Fermi level are averaged over about 0.1 eV, so beside a steep edge they take in its tail.", "The rest of the states lies in shells that aren't named, such as most elements' outer s, or in no orbital, as between the atoms. Most metals' empty p shells aren't projected on, so their neighbours' counts and shares take in part of that weight.", "The remaining notes are on the crystal's structure and ground state.", "r²SCAN can give a metal moments that are too large, or that the real one lacks, and can choose the wrong order."], "values": {"filled_shells": {"Ni 3d": {"electrons_per_atom": 9.0, "centre_eV": -1.69, "lower_mark_eV": -3.4, "upper_mark_eV": -0.6}, "Zn 3d": {"electrons_per_atom": 10.0, "centre_eV": -7.29, "lower_mark_eV": -7.7, "upper_mark_eV": -6.6}}, "states_at_the_fermi_level_per_eV_per_atom": 0.66, "mean_states_per_eV_per_atom_in_ranges_from_the_fermi_level": {"−1.5 to 0 eV": 1.88, "−0.3 to 0 eV": 0.84, "0 to 0.3 eV": 0.58, "0 to 1.5 eV": 0.38}, "shares_at_the_fermi_level_percent": {"Ni 3d": 80, "Zn 3d": 1, "the rest": 19}, "states_at_the_fermi_level_per_eV_per_atom_of_its_element": {"Ni 3d": 0.84, "Zn 3d": 0.018}}, "structure": {"cell": {"a": 6.684, "b": 7.344, "c": 3.678}, "sites": [["Ni", "2a", 0, 0, 0], ["Ni", "4e", 0.25, 0.25, 0], ["Ni", "4h", 0.2532, 0, 0.5], ["Zn", "2b", 0.5, 0, 0], ["Zn", "4j", 0, 0.2401, 0.5]], "relaxed_in": "r²SCAN", "starting_structure": "a calculated one from the Alexandria database"}, "ground_state": {"method": "r²SCAN", "program": "our DFT code", "energy_above_hull_meV_per_atom": 28, "magnetic_order": "ferromagnetic"}, "notes_on_the_results": {"notes": ["Within 1.5 eV of the Fermi level the density of states, per eV and atom and averaged over about 0.1 eV, is highest (2.94) at −0.90 eV. It stays above half of that from −1.38 to −0.48 eV. Within 1.5 eV of the Fermi level it is lowest (0.26) at +0.55 eV."]}, "run_times": {"this_property": ["Our DFT code, r²SCAN single point with density of states (8 atoms, 490 k-points, 3,042-point k-mesh for the density of states, spin-polarised): 57 s on 16 vCPUs (AMD EPYC)."]}}